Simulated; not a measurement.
{"formula": "KLi6RuO6", "space_group": "R-3m", "property": "band gap", "method": {"name": "HSE06, without phonons or spin–orbit coupling", "program": "dft", "known_error": "In our one test on a magnet of a 4d or 5d metal HSE06's gap was about 2 eV wider than the measured one, and in 44 magnetic insulators of 3d metals it missed by 0.7 eV on average."}, "notes": ["Whether the gap is direct is judged in the zone of the magnetic cell, which is twice as large as the crystal's primitive cell and folds its bands.", "Excitations within a partly filled d shell can absorb light far below this gap.", "The remaining notes are on the crystal's structure and ground state.", "r²SCAN can choose the wrong magnetic order, or give one to a crystal that really has none."], "caution": "The crystal's structure or ground state is in some doubt; see the notes after the results.", "values": {"band_gap_eV": 3.26, "gap_type": "indirect", "least_direct_gap_eV": 3.3}, "structure": {"cell": {"a": 8.136, "c": 7.091}, "sites": [["K", "3a", 0, 0, 0], ["Li", "18g", 0.3395, 0, 0.5], ["Ru", "3b", 0, 0, 0.5], ["O", "18h", 0.1172, 0.8828, 0.6555]], "relaxed_in": "r²SCAN", "starting_structure": "a calculated one from the Open Quantum Materials Database"}, "ground_state": {"method": "r²SCAN", "program": "dft", "energy_above_hull_meV_per_atom": 0, "band_gap_eV": 1.92, "magnetic_order": "antiferromagnetic"}, "notes_on_the_results": {"notes": ["The remaining notes are on the crystal's structure and ground state.", "The ground state leaves out spin–orbit coupling, which is strong on Ru, and can change or remove the moments, and with them the order and any gap."]}, "run_times": {"this_property": ["HSE06 single point with band energies (28 atoms, 32 k-points, bands at 2 k-points, spin-polarised): 30 s on 16 vCPUs (AMD EPYC)."]}}